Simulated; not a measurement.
{"formula": "Li23Sr6", "space_group": "Fm-3m", "property": "plasma frequency and Fermi velocity", "method": {"name": "r²SCAN", "program": "The DFT code and BoltzTraP2 26.3.1", "known_error": "In our tests on 28 metals, its plasma frequencies missed the measured ones by 13% in the median and were mostly too high, most of all in the magnets Fe and FeSn, at 1.7 and 2.6 times the measured."}, "notes": ["BoltzTraP2 interpolated the bands from 3276 irreducible k-points. The sums over the Fermi surface are at 300 K, without spin–orbit coupling. The plasma frequency is Drude's, unscreened. All electrons are taken to have one mean free path λ, which isn't calculated. Correlations that make electrons heavier are left out."], "structure": {"cell": {"a": 14.932}, "sites": [["Li", "4a", 0, 0, 0], ["Li", "24d", 0, 0.25, 0.25], ["Li", "32f", 0.1213, 0.1213, 0.1213], ["Li", "32f", 0.3226, 0.3226, 0.3226], ["Sr", "24e", 0.2941, 0, 0]], "relaxed_in": "r²SCAN", "starting_structure": "a measured one from the Crystallography Open Database"}, "values": {"plasma_frequency_eV": 3.83, "rms_fermi_velocity_1e5_m_per_s": 5.16, "resistivity_times_mean_free_path_1e-16_ohm_m2": 18.4}, "ground_state": {"method": "r²SCAN", "program": "dft", "energy_above_hull_meV_per_atom": 0, "magnetic_order": "none"}, "notes_on_the_results": {"notes": ["On their own k-mesh, these sums have 0.61 states per eV and atom at the Fermi level."]}, "run_times": {"this_property": ["r²SCAN single point with band energies, 17 runs (29 atoms, 4×4×4 k-mesh): from 13 s (bands at 20 k-points) to 2.5 min (bands at 1,092 k-points) on 16 vCPUs (AMD EPYC), summing to 18 min.", "BoltzTraP2, band interpolation and Boltzmann transport, 7 runs (29 atoms): from 4 s (13 bands, 20 irreducible k-points) to 41 s (15 bands, 1,240 irreducible k-points) on 4 vCPUs (AMD EPYC), summing to 82 s.", "BoltzTraP2, band interpolation and Boltzmann transport (29 atoms, 15 bands, 3,276 irreducible k-points): 2.7 min on 32 vCPUs (AMD EPYC).", "Together these used 6.2 vCPU-hours."]}}